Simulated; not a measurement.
{"formula": "ScRuGa3", "space_group": "Pm-3m", "property": "electric field gradients and quadrupole couplings", "method": {"name": "r²SCAN", "program": "dft", "known_error": "In our tests on 74 crystals, 83 quadrupole couplings of various elements lay typically 10% from the measured ones, and within 25% four times in five, though small ones can be far off."}, "notes": ["The gradients are for atoms at rest. Vzz is the tensor's principal value of largest size. A coupling is the size of eQVzz/h, for the isotope's tabulated quadrupole moment Q (Stone, IAEA, INDC(NDS)-0833, 2021). A site's number counts its element's sites in the structure's order."], "caution": "Some of these results are doubtful; see the notes after them.", "structure": {"cell": {"a": 6.216}, "sites": [["Sc", "3c", 0, 0.5, 0.5], ["Ru", "3d", 0.5, 0, 0], ["Ga", "1b", 0.5, 0.5, 0.5], ["Ga", "8g", 0.2186, 0.2186, 0.2186]], "relaxed_in": "r²SCAN", "starting_structure": "a calculated one, made by putting other elements into a structure from the Materials Project or the Crystallography Open Database and relaxing it with the learned potential PET-OMat"}, "values": {"sites": {"Sc": {"Vzz_1e21_V_per_m2": 3.73, "asymmetry": 0.0, "isotope": "45Sc", "quadrupole_coupling_size_MHz": 19.8, "highest_NQR_line_MHz": 4.25}, "Ru": {"Vzz_1e21_V_per_m2": 1.7, "asymmetry": 0.0, "isotope": "101Ru", "quadrupole_coupling_size_MHz": 19.0, "highest_NQR_line_MHz": 5.69}, "Ga1": {"Vzz_1e21_V_per_m2": 0.0}, "Ga2": {"Vzz_1e21_V_per_m2": 11.4, "asymmetry": 0.0, "Vzz_axis": "along ⟨111⟩", "isotope": "69Ga", "quadrupole_coupling_size_MHz": 46.9, "highest_NQR_line_MHz": 23.5}}}, "ground_state": {"method": "r²SCAN", "program": "dft", "energy_above_hull_meV_per_atom": 0, "magnetic_order": "none"}, "notes_on_the_results": {"notes": ["By Löwdin's projections, Ga2's p orbital along the axis of Vzz holds 0.61 electrons, and the two across it 0.80 each on average. These counts move charge from anions to cations, so they compare only between sites with like neighbours, and to about 0.03 electron. In our tests an imbalance of under 0.2 electron followed the gradient poorly.", "At Sc and Ru, a coarser mesh of k-points may change the gradient by up to a quarter, or by 0.04 × 10²¹ V/m² where it is small."]}, "run_times": {"this_property": ["r²SCAN single point with electric field gradients, 2 runs (15 atoms): 17 s (500 k-points) and 25 s (864 k-points) on 4 vCPUs (AMD EPYC).", "r²SCAN single point (15 atoms, 500 k-points): 27 s on 4 vCPUs (AMD EPYC).", "Together these used 4.6 vCPU-minutes."]}}